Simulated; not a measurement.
{"formula": "La6Au2N", "space_group": "P2_1/c", "property": "Mössbauer parameters", "of": {"nucleus": "197Au"}, "method": {"name": "r²SCAN", "program": "dft", "known_error": "Those of linear gold(I) were 11 to 38% too small, and those of square-planar gold(III) up to 1.9 mm/s off, most of all where the measured one is near zero. These runs use the DFT code's usual PAW data, as the ground state did."}, "notes": ["The hyperfine field rests on the calculated magnetic order, leaves out its orbital and dipolar parts, which can be as large, and isn't given as a value. It has hardly been tested at this nucleus, and may be several times off.", "Spin–orbit coupling is left out, which can move the gradients at and beside Au. In our tests it moved some heavy elements' by next to nothing, and Bi's in Bi₂Se₃ by over half.", "The gradients are those of the magnetic state, whose order, uneven filling of the orbitals or slight distortion can give a site a gradient or an asymmetry that the structure's symmetry forbids.", "The line was fitted to shifts from −1.47 to +2.45 mm/s, so one outside that range may be further off."], "caution": "The crystal's structure or ground state is in some doubt; see the notes after the results.", "structure": {"cell": {"a": 6.861, "b": 7.472, "c": 12.498, "beta": 123.3}, "sites": [["La", "4e", 0.1129, 0.0251, 0.2366], ["La", "4e", 0.2301, 0.706, 0.0563], ["La", "4e", 0.3635, 0.1781, 0.0554], ["Au", "4e", 0.3025, 0.0956, 0.7445], ["N", "2a", 0, 0, 0]], "relaxed_in": "r²SCAN", "starting_structure": "a calculated one from the Alexandria database"}, "values": {"sites": {"Au": {"isomer_shift_mm_per_s": null, "quadrupole_splitting_mm_per_s": 2.35, "Vzz_1e21_V_per_m2": 21.9, "asymmetry": 0.26, "Vzz_axis": "at 57° to its shortest bond (to La)", "contact_hyperfine_field_T": null}}}, "ground_state": {"method": "r²SCAN", "program": "dft", "energy_above_hull_meV_per_atom": 20, "magnetic_order": "ferromagnetic", "kind_of_order_is_decided_in_this_method": false}, "notes_on_the_results": {"notes": ["The parameters are for atoms at rest. Velocities are for the γ ray of 77.3 keV. The splitting has the sign of eQVzz, for the ground level's tabulated quadrupole moment Q of +547 mb (Stone, IAEA, INDC(NDS)-0833, 2021).", "At Au the isomer shift comes out as +7.39 mm/s.", "At Au the calculation gives a contact hyperfine field of +9.6 T, counted as positive along the crystal's net spin moment.", "By Löwdin's projections in the DFT code, Au's d orbitals hold 9.51 electrons, and dxy + dx²−y² − (dxz + dyz)/2 − dz² is 0.00, with z along the axis of Vzz. These counts move charge from anions to cations, so they compare only between sites with like neighbours, and to about 0.03 electron. A positive imbalance makes Vzz more positive, but uneven p orbitals, which aren't counted, often outweigh it.", "The isomer shift is against a source in Pt, from the density at the nucleus by a straight line that is fitted to the measured shifts of 12 sites. It misses those by nearly a fifth of their range, so the shift isn't given as a value.", "The remaining notes are on the crystal's structure and ground state.", "The magnetic order is undecided, since a rougher run with opposed spins, which are slight within the atomic spheres, ended near or below parallel spins and wasn't followed up. DFT often gives a metal weak moments that the real one lacks, so this one's may not be real."]}, "run_times": {"this_property": ["r²SCAN single point with electric field gradients (18 atoms, 350 k-points, spin-polarised): 11 min on 16 vCPUs (Intel Xeon).", "r²SCAN single point with electric field gradients on a coarser k-mesh as a check (18 atoms, 180 k-points, spin-polarised): 7.9 min on 16 vCPUs (Intel Xeon).", "r²SCAN single point (18 atoms, 180 k-points, spin-polarised): 2.8 min on 16 vCPUs (AMD EPYC).", "Together these used 5.8 vCPU-hours."]}}